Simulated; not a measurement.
{"formula": "Cs2BaCu2Cl6", "space_group": "C2/m", "property": "electric field gradients and quadrupole couplings", "method": {"name": "r²SCAN+rVV10", "program": "dft", "known_error": "In our tests on 74 crystals, 83 quadrupole couplings of various elements lay typically 10% from the measured ones, and within 25% four times in five, though small ones can be far off."}, "notes": ["The gradients are for atoms at rest. Vzz is the tensor's principal value of largest size. A coupling is the size of eQVzz/h, for the isotope's tabulated quadrupole moment Q (Stone, IAEA, INDC(NDS)-0833, 2021). A site's number counts its element's sites in the structure's order.", "The remaining notes are on the crystal's structure and ground state.", "r²SCAN binds monovalent Cu in halides too weakly against divalent Cu and the metal, by 0.3 to 0.5 eV for each Cu atom in our tests against measurement. So it makes the real CuCl, CuBr and CuI unstable, and halides with less Cu too stable.", "r²SCAN+rVV10 puts Cu's and Ag's filled d levels too high, so such a compound's gap is typically 1 to 2 eV too narrow, and can close."], "caution": "The crystal's structure or ground state is in some doubt; see the notes after the results.", "structure": {"cell": {"a": 13.203, "b": 7.578, "c": 8.048, "beta": 120.04}, "sites": [["Cs", "4i", 0.2281, 0, 0.7119], ["Ba", "2a", 0, 0, 0], ["Cu", "4i", 0.4545, 0, 0.3121], ["Cl", "4i", 0.2608, 0, 0.1763], ["Cl", "8j", 0.0492, 0.2542, 0.3186]], "relaxed_in": "r²SCAN+rVV10", "starting_structure": "a calculated one from the Alexandria database"}, "values": {"sites": {"Cs": {"Vzz_1e21_V_per_m2": 1.87, "asymmetry": 0.21, "isotope": "133Cs", "quadrupole_coupling_size_MHz": 0.155, "highest_NQR_line_MHz": 0.033}, "Ba": {"Vzz_1e21_V_per_m2": -7.05, "asymmetry": 0.02, "isotope": "137Ba", "quadrupole_coupling_size_MHz": 40.2, "highest_NQR_line_MHz": 20.1}, "Cu": {"Vzz_1e21_V_per_m2": 11.8, "asymmetry": 0.04, "Vzz_axis": "at 80° to its shortest bond (to Cl)", "isotope": "63Cu", "quadrupole_coupling_size_MHz": 62.6, "highest_NQR_line_MHz": 31.3}, "Cl1": {"Vzz_1e21_V_per_m2": 7.58, "asymmetry": 0.01, "isotope": "35Cl", "quadrupole_coupling_size_MHz": 15.0, "highest_NQR_line_MHz": 7.48}, "Cl2": {"Vzz_1e21_V_per_m2": 6.95, "asymmetry": 0.19, "isotope": "35Cl", "quadrupole_coupling_size_MHz": 13.7, "highest_NQR_line_MHz": 6.91}}}, "ground_state": {"method": "r²SCAN+rVV10", "program": "dft", "energy_above_hull_meV_per_atom": 76, "magnetic_order": "none"}, "notes_on_the_results": {"notes": ["By Löwdin's projections, Cu's d orbitals hold 9.85 electrons, and dxy + dx²−y² − (dxz + dyz)/2 − dz² is +0.03, with z along the axis of Vzz. These counts move charge from anions to cations, so they compare only between sites with like neighbours, and to about 0.03 electron. A positive imbalance makes Vzz more positive, but uneven p orbitals, which aren't counted, often outweigh it.", "The remaining notes are on the crystal's structure and ground state.", "The crystal's relaxation moved far from the starting structure."]}, "run_times": {"this_property": ["r²SCAN+rVV10 single point with electric field gradients (11 atoms, 120 k-points): 9 s on 16 vCPUs (Intel Xeon).", "r²SCAN+rVV10 single point (11 atoms, 120 k-points): 8 s on 16 vCPUs (AMD EPYC).", "Together these used 4.5 vCPU-minutes."]}}